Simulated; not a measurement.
{"step": "Mo(NH)F4* + H* → Mo(NH)F3* + HF*", "face": "β-Mo₂N(001)", "about": "Part of a network of reactions for the thermal atomic layer deposition of Mo2N on itself. The slab was cut from the crystal at rev-vdW-DF2's lattice (a = 4.244, c = 7.987 Å), and is 10.3 Å thick, with its lowest 67% of atoms held and Mo and N outermost. In rev-vdW-DF2 it had the lowest surface energy of 12 endings with the film's own formula, of 8 low-index faces that aren't polar, each in its smallest cell. In rev-vdW-DF2's tests of this slab with Cl, CO and an adatom, a finer k-mesh than the energies' moved an energy of adsorption by up to 0.03 eV (1.3%), a wider cell (where the site was the same) by 0.01 eV (0.4%), and more held layers by 0.01 eV (0.6%), where the percentages are of those energies' mean size. In rev-vdW-DF2 3.5% of the bulk crystal's phonon modes are imaginary, down to 125i cm⁻¹, so it may distort, though this slab didn't. By that functional's static energies this ending would take up more N wherever the film is stable, so a lone fragment here binds to a face that would probably be partly covered. Vibrations are taken on a rigid slab, so by the reduced mass the stretch of a bond to one of its N, other than H's, can be a quarter or more too low. The film is taken to be this form of the crystal, though it may grow in another, or be amorphous.", "method": "Plane-wave PAW DFT in our DFT code. rev-vdW-DF2 made the structures and vibrations, from starts that learned potentials proposed, and r²SCAN+rVV10, optB88-vdW and RPBE are single points on those structures. optB88-vdW is close kin to rev-vdW-DF2, so their agreement shows little, and RPBE has no dispersion, so it binds large fragments too weakly. A star marks what is adsorbed. Each fragment is alone in its cell on a clean face, where a film that grows is crowded and rough. Energies are electronic, with no zero-point energy unless they say so. The slab is Mo72N36, with its lowest 72 atoms held, in a cell of 1.08 nm² by 27.5 Å, with a dipole correction. Its k-mesh is 2×2 shifted for structures and 3×3 shifted for energies, which are extrapolated from a Gaussian smearing of 0.2 eV. Each energy had a search for lower electronic states. rev-vdW-DF2's also tested for a magnet, and the other methods have spin only where it found one. Wavenumbers are with the slab held still, so by the reduced mass the stretch of a bond to one of its atoms is too low, by up to about half where that atom is much the lighter. Reactants and products are each at their lowest found, and apart, from runs that aren't among those timed here. Atoms count as bonded within 1.22 times the sum of their covalent radii plus 0.1 Å, and hollows of different stacking aren't told apart.", "search": "The learned potential PET-MAD began 36 scans and 80 guesses with the bonds half made, and refined the lowest, which it also tried at 24 other places. Another learned potential climbed from 32 copies of the lowest tops. DFT tried 1 of the lowest paths, and a lower one may exist. Moves between sites and conformers are taken to be faster than the step. One calculator jumped between all these structures, which is the likely cause of any warning on its trajectory's energy.", "known_errors": ["Against 15 barriers of small molecules on Ru, Rh, Ir and NiAl, derived from measurements (three are those of functionals that match molecular beams, one of them RPBE), the mean absolute error was 0.41 eV (46% of the mean size) in rev-vdW-DF2, 0.50 (55%) in r²SCAN+rVV10, 0.35 (39%) in optB88-vdW and 0.16 (18%) in RPBE. On average rev-vdW-DF2 put the 7 from the gas 0.56 eV (77%) too low, the 5 splittings on the surface 0.29 eV (31%) too low and the 3 recombinations 0.28 eV (22%) too high. In rev-vdW-DF2, 29 differences between them of over 0.2 eV (0.87 on average) were 58% off, and 86% had the right sign. So rev-vdW-DF2 missed our pass mark (0.2 eV and 25%, with differences under 50% off and 85% right in sign). RPBE met it. Trends between faces are barely tested. No measured case had a halogen, a precursor or a large ligand, or was on Mo or a silicide.", "In all 26 whole reactions that were checked against tabulated enthalpies (of metal halides, carbonyls and RuO₄), all four methods put the way from the gaseous precursor to the film too far uphill, by a mean 1.6 to 1.9 eV a molecule (47% to 57% of the mean size). Their spread doesn't show this error, and how it's shared among the steps is unknown.", "A random 162 steps were searched again on PET-MAD alone, about three times as hard and from another seed. In rev-vdW-DF2 its top was over 0.1 eV lower (about 14% of a typical barrier) in 24, and that much higher in 11. Only 10 of the lower ones were converged saddles that lead to the products, and those were at most 0.5 eV lower.", "As a test of the program alone, VASP made r²SCAN+rVV10 single points on the same structures for 1099 steps of smaller fragments without spin. Its barriers differed from our DFT code's by a mean 0.004 eV (0.6% of their mean size), and by at most 0.03."], "outcome": "On the lowest proposed path DFT couldn't converge this step's saddle, so the barrier is only an estimate, which may be too high or too low. The top is no stationary point: DFT relaxed it with its reacting coordinates held where PET-MAD's path was highest, and with springs on any other bond within the adsorbate that was about to part. ", "reaction_energy_eV": {"rev-vdW-DF2": 1.03, "r²SCAN+rVV10": 1.11, "optB88-vdW": 1.02, "RPBE": 1.0, "range": "0.11 eV, 11% of their mean size (0.09 eV without RPBE)", "signs": "agree"}, "in_rev-vdW-DF2": {"apart": {"Mo(NH)F4*": "Mo to 4 Mo; F to 1 Mo (×3); N to 1 Mo", "H*": "H to 4 Mo", "Mo(NH)F3*": "Mo to 4 Mo; F to 1 Mo (×3); N to 1 Mo", "HF*": "F to 1 Mo"}, "at_the_top": {"bonds_to_the_slab_Å": {"Mo1–Mo(s)": [2.81, 2.84, 2.88, 2.95], "F2–Mo(s)": [2.23], "F4–Mo(s)": [2.1], "F5–Mo(s)": [2.1], "N6–Mo(s)": [2.03], "H8–Mo(s)": [2.07]}, "own_bonds_Å": {"Mo1–F2": 2.42, "Mo1–F3": 1.92, "Mo1–F4": 2.04, "Mo1–F5": 2.04, "Mo1–N6": 1.84, "N6–H7": 1.03, "F2–H8": 1.16}, "bader_charge_e": -1.3, "bader_charges_e": {"Mo1": 1.76, "F2": -0.68, "F3": -0.61, "F4": -0.67, "F5": -0.67, "N6": -1.07, "H7": 0.4, "H8": 0.26}, "work_function_eV": {"clean": 4.15, "with_it": 5.02}, "d_band_centre_of_the_bonded_atoms_when_clean_eV": -0.3, "largest_move_of_a_slab_atom_Å": 0.15, "wavenumbers_cm-1": "930i 78 89 137 138 172 178 191 192 209 271 313 350 367 392 454 476 499 516 596 737 831 1051 3360"}}, "notes_on_the_results": {"doubts": ["The minimum just after the top lies 0.31 eV below the products apart, so the way back from there is that much higher."]}, "run_times": ["a search for a fragment's poses with the learned potential PET-MAD (115 atoms): 954 s on 16 vCPUs (AMD EPYC).", "a search for a step's saddles with the learned potential PET-MAD (116 atoms): 3,566 s on 16 vCPUs (AMD EPYC).", "rev-vdW-DF2 search for a saddle and its ends in our DFT code, with the learned potential PET-MAD choosing the steps (116 atoms): 14,763 s on 16 vCPUs (Intel Xeon).", "rev-vdW-DF2 relaxation of a slab in our DFT code (108 atoms): 56 s on 16 vCPUs (AMD EPYC).", "rev-vdW-DF2 single point on a slab in our DFT code, with a search for lower electronic states, 3 runs (108 to 116 atoms): 31 to 1,487 s each on 16 vCPUs (AMD EPYC, Intel Xeon).", "r²SCAN+rVV10 single point on a slab in our DFT code, with a search for lower electronic states, 2 runs (108 to 116 atoms): 227 to 551 s each on 16 vCPUs (AMD EPYC, Intel Xeon).", "optB88-vdW single point on a slab in our DFT code, with a search for lower electronic states, 2 runs (108 to 116 atoms): 94 to 95 s each on 16 vCPUs (AMD EPYC, Intel Xeon).", "RPBE single point on a slab in our DFT code, with a search for lower electronic states, 2 runs (108 to 116 atoms): 87 to 122 s each on 16 vCPUs (Intel Xeon).", "searches for saddles and their ends with a learned potential, and not DFT (116 atoms): 21 s on one shared H100.", "rev-vdW-DF2 force constants of an adsorbate by finite differences in our DFT code, 2 runs (116 atoms): 644 to 927 s each on 16 vCPUs (AMD EPYC, Intel Xeon)."]}